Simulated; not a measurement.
{"series": "On β-ZrF₄(-111), one Zr atom takes one Me₂amd after another", "what_changes": "their number", "about": "These values are gathered from the members' own records, and the series may have further members that aren't given here. A pair of members is compared in the methods that have both. The methods disagree on it if two put it in opposite orders, each by more than any stated margin, and it's otherwise too close to tell if one is within that margin. Signs are counted likewise. A percentage is null where the mean size is within the margin. Agreement between methods doesn't show that they're right.", "quantities": [{"quantity": "the energy to take up the last ligand from its acid, in eV", "methods_and_checks": ["A model of a step in thermal atomic layer etching. Materials and reagents are varied systematically, so this pair needn't be a known or workable etch. Each value is the energy of its equation's right side less the left, so a large positive one is a very unfavourable step. What isn't in square brackets is a gas. Each gas is the one written molecule, though some would condense or form dimers, as those of Al and Ga do strongly. Plane-wave PAW DFT, with no zero-point terms. Learned potentials proposed the structures, r²SCAN+rVV10 converged them, and any other method is a single point on those. RPBE has no dispersion term, so can put a state that dispersion binds, as it does a large adsorbed molecule, far too high. This sort missed our check against the temperatures at which chlorosilanes and TiCl₄ begin to etch fluoride powders, which tests only an order. Over 17 cases, the energy of an atom's whole removal from one flat face in r²SCAN+rVV10 put 28 of 38 like pairs (74%) in the measured order, where the mark was 75% and chance gives 50%. Those cases rest on seven slabs, and no other ligand or sort of surface was tested. With two or more ligands on the atom, one search alone can miss a far lower form. "], "members": [{"member": "1", "note": "[surface] + H(Me₂amd) → [Zr with 1 Me₂amd] + HF. Me₂amd is N,N'-dimethylacetamidinate.", "r²SCAN+rVV10": -0.19, "HSE06-D3(BJ)": -0.25, "rev-vdW-DF2": -0.09, "RPBE": 0.62, "ωB97M-V": -0.21}, {"member": "2", "note": "[Zr with 1 Me₂amd] + H(Me₂amd) → [Zr with 2 Me₂amd] + HF. With 2 Me₂amd, the Zr atom has moved 3.3 Å from its site, and is already partly removed. Me₂amd is N,N'-dimethylacetamidinate.", "r²SCAN+rVV10": 0.16, "HSE06-D3(BJ)": 0.24, "rev-vdW-DF2": 0.22, "RPBE": 1.95, "ωB97M-V": 0.11}, {"member": "3", "note": "[Zr with 2 Me₂amd] + H(Me₂amd) → [Zr with 3 Me₂amd] + HF. With 2 Me₂amd, the Zr atom has moved 3.3 Å from its site, and is already partly removed. With 3 Me₂amd, the Zr atom has moved 3.2 Å from its site, and is already partly removed. Me₂amd is N,N'-dimethylacetamidinate.", "r²SCAN+rVV10": 0.35, "HSE06-D3(BJ)": 0.31, "rev-vdW-DF2": 0.37, "ωB97M-V": 0.25}]}, {"quantity": "the energy for the atom to leave with its ligands, in eV", "methods_and_checks": ["A model of a step in thermal atomic layer etching. Materials and reagents are varied systematically, so this pair needn't be a known or workable etch. Each value is the energy of its equation's right side less the left, so a large positive one is a very unfavourable step. What isn't in square brackets is a gas. Each gas is the one written molecule, though some would condense or form dimers, as those of Al and Ga do strongly. Plane-wave PAW DFT, with no zero-point terms. Learned potentials proposed the structures, r²SCAN+rVV10 converged them, and any other method is a single point on those. RPBE has no dispersion term, so can put a state that dispersion binds, as it does a large adsorbed molecule, far too high. This sort missed our check against the temperatures at which chlorosilanes and TiCl₄ begin to etch fluoride powders, which tests only an order. Over 17 cases, the energy of an atom's whole removal from one flat face in r²SCAN+rVV10 put 28 of 38 like pairs (74%) in the measured order, where the mark was 75% and chance gives 50%. Those cases rest on seven slabs, and no other ligand or sort of surface was tested. With two or more ligands on the atom, one search alone can miss a far lower form. "], "members": [{"member": "1", "note": "[Zr with 1 Me₂amd] → [vacancy] + ZrF₃(Me₂amd).", "r²SCAN+rVV10": 3.23, "HSE06-D3(BJ)": 2.91, "rev-vdW-DF2": 2.46, "RPBE": 0.46, "ωB97M-V": 3.22}, {"member": "2", "note": "[Zr with 2 Me₂amd] → [vacancy] + ZrF₂(Me₂amd)₂. With 2 Me₂amd, the Zr atom has moved 3.3 Å from its site, and is already partly removed.", "r²SCAN+rVV10": 3.6, "HSE06-D3(BJ)": 3.13, "rev-vdW-DF2": 2.78, "RPBE": -0.63, "ωB97M-V": 3.58}, {"member": "3", "note": "[Zr with 3 Me₂amd] → [vacancy] + ZrF(Me₂amd)₃. With 3 Me₂amd, the Zr atom has moved 3.2 Å from its site, and is already partly removed.", "r²SCAN+rVV10": 3.84, "HSE06-D3(BJ)": 3.42, "rev-vdW-DF2": 3.01, "ωB97M-V": 3.89}]}, {"quantity": "the energy of the whole removal from this site, in eV", "methods_and_checks": ["A model of a step in thermal atomic layer etching. Materials and reagents are varied systematically, so this pair needn't be a known or workable etch. Each value is the energy of its equation's right side less the left, so a large positive one is a very unfavourable step. What isn't in square brackets is a gas. Each gas is the one written molecule, though some would condense or form dimers, as those of Al and Ga do strongly. Plane-wave PAW DFT, with no zero-point terms. Learned potentials proposed the structures, r²SCAN+rVV10 converged them, and any other method is a single point on those. RPBE has no dispersion term, so can put a state that dispersion binds, as it does a large adsorbed molecule, far too high. This sort missed our check against the temperatures at which chlorosilanes and TiCl₄ begin to etch fluoride powders, which tests only an order. Over 17 cases, the energy of an atom's whole removal from one flat face in r²SCAN+rVV10 put 28 of 38 like pairs (74%) in the measured order, where the mark was 75% and chance gives 50%. Those cases rest on seven slabs, and no other ligand or sort of surface was tested. With two or more ligands on the atom, one search alone can miss a far lower form. "], "members": [{"member": "1", "note": "[surface] + H(Me₂amd) → [vacancy] + ZrF₃(Me₂amd) + HF.", "r²SCAN+rVV10": 3.04, "HSE06-D3(BJ)": 2.65, "rev-vdW-DF2": 2.36, "RPBE": 1.08, "ωB97M-V": 3.01}, {"member": "2", "note": "[surface] + 2 H(Me₂amd) → [vacancy] + ZrF₂(Me₂amd)₂ + 2 HF.", "r²SCAN+rVV10": 3.57, "HSE06-D3(BJ)": 3.12, "rev-vdW-DF2": 2.91, "RPBE": 1.94, "ωB97M-V": 3.48}, {"member": "3", "note": "[surface] + 3 H(Me₂amd) → [vacancy] + ZrF(Me₂amd)₃ + 3 HF.", "r²SCAN+rVV10": 4.16, "HSE06-D3(BJ)": 3.72, "rev-vdW-DF2": 3.5, "RPBE": 3.13, "ωB97M-V": 4.04}], "agreement": {"margin": 0.03, "all methods but RPBE": {"on_each_member's_sign": {"agree": 3, "disagree": 0}, "on_each_pair's_order": {"agree": 3, "disagree": 0}}, "all methods": {"on_each_member's_sign": {"agree": 3, "disagree": 0}, "on_each_pair's_order": {"agree": 3, "disagree": 0}}, "HSE06-D3(BJ) against r²SCAN+rVV10": {"on_each_member's_sign": {"agree": 3, "disagree": 0}, "on_each_pair's_order": {"agree": 3, "disagree": 0}, "mean_difference": -0.427, "mean_absolute_difference_as_percent_of_the_mean_size": 11.9, "mean_absolute_difference_in_changes_between_members_as_percent_of_their_mean_size": 5.4}, "rev-vdW-DF2 against r²SCAN+rVV10": {"on_each_member's_sign": {"agree": 3, "disagree": 0}, "on_each_pair's_order": {"agree": 3, "disagree": 0}, "mean_difference": -0.667, "mean_absolute_difference_as_percent_of_the_mean_size": 18.6, "mean_absolute_difference_in_changes_between_members_as_percent_of_their_mean_size": 1.8}, "ωB97M-V against r²SCAN+rVV10": {"on_each_member's_sign": {"agree": 3, "disagree": 0}, "on_each_pair's_order": {"agree": 3, "disagree": 0}, "mean_difference": -0.08, "mean_absolute_difference_as_percent_of_the_mean_size": 2.2, "mean_absolute_difference_in_changes_between_members_as_percent_of_their_mean_size": 8.0}, "RPBE against r²SCAN+rVV10": {"on_each_member's_sign": {"agree": 3, "disagree": 0}, "on_each_pair's_order": {"agree": 3, "disagree": 0}, "mean_difference": -1.54, "mean_absolute_difference_as_percent_of_the_mean_size": 42.9, "mean_absolute_difference_in_changes_between_members_as_percent_of_their_mean_size": 83.0}}}, {"quantity": "the energy of the whole removal from the bulk crystal, in eV", "methods_and_checks": ["A model of a step in thermal atomic layer etching. Materials and reagents are varied systematically, so this pair needn't be a known or workable etch. Each value is the energy of its equation's right side less the left, so a large positive one is a very unfavourable step. What isn't in square brackets is a gas. Each gas is the one written molecule, though some would condense or form dimers, as those of Al and Ga do strongly. Plane-wave PAW DFT, with no zero-point terms. Learned potentials proposed the structures, r²SCAN+rVV10 converged them, and any other method is a single point on those. RPBE has no dispersion term, so can put a state that dispersion binds, as it does a large adsorbed molecule, far too high. This sort missed our check against the temperatures at which chlorosilanes and TiCl₄ begin to etch fluoride powders, which tests only an order. Over 17 cases, the energy of an atom's whole removal from one flat face in r²SCAN+rVV10 put 28 of 38 like pairs (74%) in the measured order, where the mark was 75% and chance gives 50%. Those cases rest on seven slabs, and no other ligand or sort of surface was tested. With two or more ligands on the atom, one search alone can miss a far lower form. "], "members": [{"member": "1", "note": "[Zr's share of the crystal] + H(Me₂amd) → ZrF₃(Me₂amd) + HF.", "r²SCAN+rVV10": 2.89, "HSE06-D3(BJ)": 2.52, "rev-vdW-DF2": 2.23, "RPBE": 0.94, "ωB97M-V": 2.89}, {"member": "2", "note": "[Zr's share of the crystal] + 2 H(Me₂amd) → ZrF₂(Me₂amd)₂ + 2 HF.", "r²SCAN+rVV10": 3.42, "HSE06-D3(BJ)": 2.99, "rev-vdW-DF2": 2.77, "RPBE": 1.79, "ωB97M-V": 3.36}, {"member": "3", "note": "[Zr's share of the crystal] + 3 H(Me₂amd) → ZrF(Me₂amd)₃ + 3 HF.", "r²SCAN+rVV10": 4.0, "HSE06-D3(BJ)": 3.59, "rev-vdW-DF2": 3.37, "RPBE": 2.98, "ωB97M-V": 3.92}], "agreement": {"margin": 0.03, "all methods but RPBE": {"on_each_member's_sign": {"agree": 3, "disagree": 0}, "on_each_pair's_order": {"agree": 3, "disagree": 0}}, "all methods": {"on_each_member's_sign": {"agree": 3, "disagree": 0}, "on_each_pair's_order": {"agree": 3, "disagree": 0}}, "HSE06-D3(BJ) against r²SCAN+rVV10": {"on_each_member's_sign": {"agree": 3, "disagree": 0}, "on_each_pair's_order": {"agree": 3, "disagree": 0}, "mean_difference": -0.403, "mean_absolute_difference_as_percent_of_the_mean_size": 11.7, "mean_absolute_difference_in_changes_between_members_as_percent_of_their_mean_size": 5.4}, "rev-vdW-DF2 against r²SCAN+rVV10": {"on_each_member's_sign": {"agree": 3, "disagree": 0}, "on_each_pair's_order": {"agree": 3, "disagree": 0}, "mean_difference": -0.647, "mean_absolute_difference_as_percent_of_the_mean_size": 18.8, "mean_absolute_difference_in_changes_between_members_as_percent_of_their_mean_size": 2.7}, "ωB97M-V against r²SCAN+rVV10": {"on_each_member's_sign": {"agree": 3, "disagree": 0}, "on_each_pair's_order": {"agree": 3, "disagree": 0}, "mean_difference": -0.0467, "mean_absolute_difference_as_percent_of_the_mean_size": 1.4, "mean_absolute_difference_in_changes_between_members_as_percent_of_their_mean_size": 7.2}, "RPBE against r²SCAN+rVV10": {"on_each_member's_sign": {"agree": 3, "disagree": 0}, "on_each_pair's_order": {"agree": 3, "disagree": 0}, "mean_difference": -1.53, "mean_absolute_difference_as_percent_of_the_mean_size": 44.6, "mean_absolute_difference_in_changes_between_members_as_percent_of_their_mean_size": 83.8}}}]}